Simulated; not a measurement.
{"fragment": "CH3CHCHC", "formula": "C4H5", "face": "Rh(100)", "about": "Part of a network of reactions for the thermal atomic layer deposition of Rh on itself. The slab was cut from the crystal at rev-vdW-DF2's lattice (a = 3.811 Å), and is 7.6 Å thick, with its lowest 60% of atoms held. In rev-vdW-DF2 its surface energy is 14% above that of the lowest face that was tried, (111). In rev-vdW-DF2's tests of this slab with Cl, CO and an adatom, a finer k-mesh than the energies' moved an energy of adsorption by up to 0.01 eV (0.6%), a wider cell (where the site was the same) by 0.007 eV (0.4%), and more held layers by 0.02 eV (1.1%), where the percentages are of those energies' mean size.", "method": "Plane-wave PAW DFT. rev-vdW-DF2 made the structures and vibrations, from starts that learned potentials proposed, and r²SCAN+rVV10, optB88-vdW and RPBE are single points on those structures. optB88-vdW is close kin to rev-vdW-DF2, so their agreement shows little, and RPBE has no dispersion, so it binds large fragments too weakly. A star marks what is adsorbed. Each fragment is alone in its cell on a clean face, where a film that grows is crowded and rough. Energies are electronic, with no zero-point energy unless they say so. The slab is Rh80, with its lowest 48 atoms held, in a cell of 1.16 nm² by 25 Å, with a dipole correction. Its k-mesh is 2×2 shifted for structures and 3×3 for energies, which are extrapolated from a Gaussian smearing of 0.2 eV. Each energy had a search for lower electronic states. rev-vdW-DF2's also tested for a magnet, and the other methods have spin only where it found one. Free molecules and solids were relaxed in rev-vdW-DF2 too, in cells and meshes of their own, and each method has one cutoff for them and the slab. Atoms count as bonded within 1.22 times the sum of their covalent radii plus 0.1 Å, and hollows of different stacking aren't told apart. Wavenumbers are with the slab held still, so by the reduced mass the stretch of a bond to one of its atoms is too low, by up to about half where that atom is much the lighter.", "search": "The learned potential PET-MAD relaxed 112 starts, which were made by docking it at random sites. It then tried 64 changes to the lowest. Another learned potential relaxed 144 more starts. DFT relaxed 5 of the proposed structures.", "known_errors": ["Against 9 binding energies of H, O and small molecules on Ru, Rh and Ir, derived from measurements, the mean absolute error was 0.33 eV (29% of the mean size) in rev-vdW-DF2, 0.49 (43%) in r²SCAN+rVV10, 0.33 (29%) in optB88-vdW and 0.29 (25%) in RPBE. In rev-vdW-DF2, all of them were too strong. RPBE's error is mostly that of NH₃ and two alkanes, which it binds too weakly or not at all. In rev-vdW-DF2, 7 differences between them of over 0.2 eV (0.61 on average) were 25% off, and 100% had the right sign. So rev-vdW-DF2 missed our pass mark (0.2 eV and 25%, with differences under 50% off and 85% right in sign). Trends between faces are barely tested. No measured case had a halogen, a precursor or a large ligand, or was on Mo or a compound.", "A random 75 early fragments were searched again, about three times as hard and from another seed. In rev-vdW-DF2 that found a state over 0.1 eV lower (3% of a mean formation energy) in 6 of them, by at most 0.8 eV. The larger ones among them had had about 50 to 65 starts on PET-MAD, where later ones have 112."], "formation_energy_eV": {"reaction": "4 CH4(g) → CH3CHCHC* + 5.5 H2(g)", "rev-vdW-DF2": 2.71, "r²SCAN+rVV10": 2.92, "optB88-vdW": 2.78, "RPBE": 4.11, "range": "1.40 eV, 45% of their mean size (0.21 eV without RPBE)", "signs": "agree"}, "in_rev-vdW-DF2": {"bonded": "C to 4 Rh; C to 1 Rh (×2)", "bonds_to_the_slab_Å": {"C1–Rh(s)": [2.02, 2.03, 2.23, 2.27], "C2–Rh(s)": [2.22], "C4–Rh(s)": [2.19]}, "own_bonds_Å": {"C1–C2": 1.43, "C2–H3": 1.1, "C2–C4": 1.43, "C4–H5": 1.1, "C4–C6": 1.5, "C6–H7": 1.1, "C6–H8": 1.1, "C6–H9": 1.1}, "bader_charge_e": -0.35, "bader_charges_e": {"C1": -0.39, "C2": -0.07, "H3": 0.06, "C4": -0.07, "H5": 0.05, "C6": 0.03, "H7": 0.02, "H8": 0.02, "H9": 0.01}, "work_function_eV": {"clean": 5.37, "with_it": 4.82}, "d_band_centre_of_the_bonded_atoms_when_clean_eV": -1.69, "largest_move_of_a_slab_atom_Å": 0.21, "wavenumbers_cm-1": "39 119 180 198 218 292 341 398 425 577 797 829 907 996 1074 1148 1172 1257 1352 1382 1422 1434 2915 2964 2979 3004 3017", "poses_and_their_eV_above_it_on_the_structures_mesh": [["C to 4 Rh; C to 1 Rh (×2)", 0.0], ["C to 4 Rh; C to 1 Rh (×2)", 0.12]], "structure_Å": "C1 0.00 0.00 1.01; C2 0.31 -0.94 2.04; H3 -0.49 -1.54 2.51; C4 1.67 -1.25 2.35; H5 2.38 -0.41 2.34; C6 2.02 -2.40 3.25; H7 1.98 -2.08 4.30; H8 3.04 -2.75 3.05; H9 1.33 -3.25 3.11; Rh(s) 1.37 -1.56 0.20; Rh(s) 1.32 1.20 0.05; Rh(s) -1.39 -1.51 0.02; Rh(s) -1.36 1.17 0.09"}, "run_times": ["a search for a fragment's poses with the learned potential PET-MAD (89 atoms): 787 s on 16 vCPUs (Intel Xeon).", "relaxations with a learned potential, and not DFT (89 atoms): 25 s on one shared H100.", "rev-vdW-DF2 relaxation of a slab, 6 runs (80 to 89 atoms): 67 to 252 s each on 16 vCPUs (AMD EPYC, Intel Xeon).", "rev-vdW-DF2 single point on a slab, with a search for lower electronic states, 3 runs (80 to 89 atoms): 36 to 509 s each on 16 vCPUs (AMD EPYC).", "r²SCAN+rVV10 single point on a slab, with a search for lower electronic states, 2 runs (80 to 89 atoms): 157 to 268 s each on 16 vCPUs (AMD EPYC).", "optB88-vdW single point on a slab, with a search for lower electronic states, 2 runs (80 to 89 atoms): 95 to 129 s each on 16 vCPUs (AMD EPYC, Intel Xeon).", "RPBE single point on a slab, with a search for lower electronic states, 2 runs (80 to 89 atoms): 114 to 153 s each on 16 vCPUs (Intel Xeon).", "rev-vdW-DF2 force constants of an adsorbate by finite differences in the DFT code, 2 runs (89 atoms): 892 to 1,151 s each on 16 vCPUs (Intel Xeon)."]}